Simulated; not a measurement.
{"formula": "SrCdInCl5", "space_group": "C2/c", "property": "Bader charges", "method": {"name": "r²SCAN+rVV10, with Bader's analysis of the density", "program": "our DFT code", "known_error": "In our tests on over 100 crystals, our DFT code's and VASP's mean charges of an element differed by 0.01 e in the median, and by about 0.3 e at most, in perchlorates, where our DFT code's match a calculation with all the electrons."}, "notes": ["Sites are numbered by element in the order of the structure's list, and are given only where an element's atoms differ by 0.05 e or more.", "A Bader charge is not an oxidation state: in a salt it's usually smaller, and in an alloy it also counts how the atoms share the space.", "Our own script averages the atoms' charges, and gives any maximum of the density on a bond between two like atoms of a non-metal or metalloid to those atoms.", "The remaining notes are on the crystal's structure and ground state.", "The gap of a halide in r²SCAN+rVV10 is typically 25 to 35% too narrow, by our tests."], "structure": {"cell": {"a": 8.951, "b": 12.272, "c": 9.841, "beta": 111.04}, "sites": [["Sr", "4a", 0, 0, 0], ["Cd", "4e", 0, 0.3256, 0.25], ["In", "4e", 0, 0.6563, 0.25], ["Cl", "4e", 0, 0.8903, 0.25], ["Cl", "8f", 0.1381, 0.2066, 0.1276], ["Cl", "8f", 0.1789, 0.428, 0.4629]], "relaxed_in": "r²SCAN+rVV10", "starting_structure": "a calculated one from the Alexandria database"}, "values": {"mean_charges_e": {"Sr": 1.63, "Cd": 1.18, "In": 0.82, "Cl": -0.73}, "charges_of_unlike_sites_e": {"Cl1": -0.79, "Cl2": -0.71, "Cl3": -0.71}, "mean_basin_volumes_Å3": {"Sr": 18.8, "Cd": 20.0, "In": 33.0, "Cl": 35.6}}, "ground_state": {"method": "r²SCAN+rVV10", "program": "our DFT code", "energy_above_hull_meV_per_atom": 102, "magnetic_order": "none"}, "run_times": {"this_property": ["Our DFT code, r²SCAN+rVV10 single point with Bader charges (16 atoms, 84 k-points): 22 s on 16 vCPUs (Intel Xeon)."]}}